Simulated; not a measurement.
{"formula": "SrP8N14", "space_group": "Cmcm", "property": "Bader charges", "method": {"name": "r²SCAN, with Bader's analysis of the density", "program": "our DFT code", "known_error": "In our tests on over 100 crystals, our DFT code's and VASP's mean charges of an element differed by 0.01 e in the median, and by about 0.3 e at most, in perchlorates, where our DFT code's match a calculation with all the electrons."}, "notes": ["A Bader charge is not an oxidation state: in a salt it's usually smaller, and in an alloy it also counts how the atoms share the space.", "Our own script averages the atoms' charges, and gives any maximum of the density on a bond between two like atoms of a non-metal or metalloid to those atoms.", "The remaining notes are on the crystal's structure and ground state.", "The gap in r²SCAN is typically 20 to 30% too narrow, by our tests."], "structure": {"cell": {"a": 8.62, "b": 5.121, "c": 24.476}, "sites": [["Sr", "4a", 0, 0, 0], ["P", "16h", 0.1658, 0.2185, 0.1889], ["P", "16h", 0.1728, 0.4739, 0.5895], ["N", "8f", 0, 0.1247, 0.1706], ["N", "8f", 0, 0.3811, 0.5759], ["N", "8g", 0.2072, 0.2499, 0.25], ["N", "16h", 0.207, 0.2387, 0.0658], ["N", "16h", 0.2069, 0.4928, 0.6587]], "relaxed_in": "r²SCAN", "starting_structure": "a calculated one from the Open Quantum Materials Database"}, "values": {"mean_charges_e": {"Sr": 1.67, "P": 3.66, "N": -2.21}, "mean_basin_volumes_Å3": {"Sr": 17.7, "P": 3.4, "N": 15.9}}, "ground_state": {"method": "r²SCAN", "program": "our DFT code", "energy_above_hull_meV_per_atom": 0, "magnetic_order": "none"}, "run_times": {"this_property": ["Our DFT code, r²SCAN single point with Bader charges (46 atoms, 96 k-points): 34 s on 16 vCPUs (AMD EPYC)."]}}